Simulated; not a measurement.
{"formula": "Na2PaNpO6", "space_group": "P2_1/c", "property": "magnetic ground state among collinear orders", "method": {"name": "r²SCAN", "program": "dft", "known_error": "On compounds of Ce, Yb and the actinides in our tests, it told rightly whether a magnet has a net moment or is an antiferromagnet in 29 of 41, and gave moments to 30 of 43 that have no magnetic order."}, "notes": ["The moments are spins alone, and a site's is that within a sphere whose radius is about 0.4 of its atom's shortest bond.", "A label such as O2 counts that element's sites, in the structure's order.", "The values with spin–orbit coupling rest on a further run, with no atom moved and the spins started along c. All the others leave it out. A small change in an actinide's spin doesn't show that the coupling matters little.", "Few compounds of Pa have been made, so a missing competing phase is likelier than usual.", "A partly filled 5f shell has several states in r²SCAN, and a calculation can end in one that is up to 0.1 eV per atom above the lowest, with another gap and another ranking of the magnetic orders.", "The moments on neptunium are the spins alone, without the orbital moment, which opposes the spin and is usually as large or larger. The real moments on neptunium, and their order, may be quite different, or they may vanish.", "r²SCAN puts the filled 5f levels of neptunium too high and the empty ones too low, so the real gap may be much wider than r²SCAN's, as it was by 1.5 to 2 eV in our tests of three dioxides.", "With spin–orbit coupling a gap in r²SCAN is usually too narrow, so it needn't be nearer the real one than the gap without."], "caution": "Some of these results are doubtful; see the notes after them.", "values": {"magnetic_order": "ferromagnetic", "kind_of_order_is_decided_in_this_method": false, "net_moment_μB_per_formula_unit": 2.0, "magnetisation_T": 0.16, "site_moments_μB": {"Np": 1.79, "O2": -0.04, "O3": -0.05}, "with_spin_orbit": {"sizes_of_spin_moments_μB": {"Np": 1.66}, "net_spin_moment_μB_per_formula_unit": 1.87}, "without_it_on_the_same_k_points": {"sizes_of_spin_moments_μB": {"Np": 1.79}, "net_spin_moment_μB_per_formula_unit": 2.0}, "list_of_orders": [{"order": "parallel spins", "energy_meV_per_magnetic_atom": 0}, {"order": "spins opposed in none of the Np–Np pairs at 5.79 Å, half at 5.83 Å and 2/3 at 5.90 Å", "energy_meV_per_magnetic_atom": 0.2}, {"order": "spins opposed in none of the Np–Np pairs at 5.79 Å, half at 5.83 Å and 1/3 at 5.90 Å", "energy_meV_per_magnetic_atom": 0.6}, {"order": "spins opposed in all of the Np–Np pairs at 5.79 Å, half at 5.83 Å and 1/3 at 5.90 Å", "energy_meV_per_magnetic_atom": 0.7}]}, "structure": {"cell": {"a": 5.785, "b": 5.896, "c": 10.066, "beta": 124.13}, "sites": [["Na", "4e", 0.2581, 0.0366, 0.7521], ["Pa", "2a", 0, 0, 0], ["Np", "2d", 0.5, 0, 0.5], ["O", "4e", 0.1406, 0.04, 0.2423], ["O", "4e", 0.2569, 0.6928, 0.0558], ["O", "4e", 0.3644, 0.2065, 0.0523]], "relaxed_in": "r²SCAN", "starting_structure": "a calculated one from the Alexandria database"}, "ground_state": {"method": "r²SCAN", "program": "dft", "energy_above_hull_meV_per_atom": 49}, "notes_on_the_results": {"notes": ["By their coarse meshes of k-points, the list's energies can be several meV off.", "The lowest orders that were compared lie within 1 meV per magnetic atom of each other, so in this method the crystal would order only below about 10 K, if at all, unless other pairs of spins couple more strongly.", "The magnetic order is undecided, since the lowest states are too close to rank with confidence. One of them has opposed spins and no net moment, and the values are for another.", "This is the lowest state found from nine collinear starts. The list's distances and energies, per Np, are from rougher runs with fewer k-points, on the structure relaxed from parallel spins. With the full k-points, and relaxed only where that promised a gain, the best other state lies 0.2 meV per Np higher. The gap depends on the order: in r²SCAN and on the same k-points, another state, with opposed spins and no net moment, has a gap that is 0.08 eV wider. The list leaves out further states, from +0.7 up."]}}